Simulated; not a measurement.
{"formula": "K3Ba2RuO6", "space_group": "C2/m", "property": "Mössbauer parameters", "of": {"nucleus": "99Ru"}, "method": {"name": "r²SCAN", "program": "dft", "known_error": "In our tests its isomer shifts missed 11 measured ones by 0.06 mm/s on average, of a range of 1.9."}, "notes": ["The parameters are for atoms at rest. Velocities are for the γ ray of 89.4 keV. The coupling is eQVzz, for the excited level's tabulated quadrupole moment Q of +231 mb (Stone, IAEA, INDC(NDS)-0833, 2021).", "The hyperfine field rests on the calculated magnetic order, leaves out its orbital and dipolar parts, which can be as large, and isn't given as a value. In our tests on two oxides, with parallel spins, it was 0.9 and 2.9 times the measured one.", "The isomer shift is against Ru metal, from the density at the nucleus by a straight line that is fitted to the measured shifts of 11 sites. Four of those are complex ions, which we calculated in salts of our own choice. We haven't compared this nucleus's calculated couplings with measured ones.", "The gradients are those of the magnetic state, whose order, uneven filling of the orbitals or slight distortion can give a site a gradient or an asymmetry that the structure's symmetry forbids.", "The gradient at Ru depends on how its open d shell is filled, which spin–orbit coupling, left out here, can change. In our tests on four salts of Fe with nearly degenerate d orbitals, the splittings were mostly 1.6 to 3 times too large.", "Where the asymmetry is near 1, the signs and Vzz's axis say little.", "The remaining notes are on the crystal's structure and ground state.", "r²SCAN can choose the wrong magnetic order, or give one to a crystal that really has none."], "caution": "The crystal's structure or ground state is in some doubt; see the notes after the results.", "values": {"sites": {"Ru": {"isomer_shift_mm_per_s": -0.09, "quadrupole_coupling_mm_per_s": 0.04, "Vzz_1e21_V_per_m2": 0.46, "asymmetry": 0.96, "Vzz_axis": "along b", "contact_hyperfine_field_T": null}}}, "structure": {"cell": {"a": 6.32, "b": 11.029, "c": 6.427, "beta": 109.2}, "sites": [["K", "2a", 0, 0, 0], ["K", "4g", 0, 0.3467, 0], ["Ba", "4h", 0, 0.1679, 0.5], ["Ru", "2d", 0, 0.5, 0.5], ["O", "4i", 0.2989, 0, 0.686], ["O", "8j", 0.1933, 0.3705, 0.6925]], "relaxed_in": "r²SCAN", "starting_structure": "a calculated one from the Alexandria database"}, "ground_state": {"method": "r²SCAN", "program": "dft", "energy_above_hull_meV_per_atom": 36, "magnetic_order": "antiferromagnetic"}, "notes_on_the_results": {"notes": ["At Ru the calculation gives a contact hyperfine field of size 49.2 T.", "By Löwdin's projections, Ru's d orbitals hold 5.99 electrons, and dxy + dx²−y² − (dxz + dyz)/2 − dz² is 0.00, with z along the axis of Vzz. These counts move charge from anions to cations, so they compare only between sites with like neighbours, and to about 0.03 electron. A positive imbalance makes Vzz more positive, but uneven p orbitals, which aren't counted, often outweigh it.", "The remaining notes are on the crystal's structure and ground state.", "Without a U, the gap in r²SCAN of a compound with moments on an open d shell can be several times too narrow.", "The ground state leaves out spin–orbit coupling, which is strong on Ru, and can change or remove the moments, and with them the order and any gap."]}, "run_times": {"this_property": ["r²SCAN single point with electric field gradients (24 atoms, 96 k-points, spin-polarised): 32 s on 16 vCPUs (Intel Xeon).", "r²SCAN single point (24 atoms, 96 k-points, spin-polarised): 50 s on 16 vCPUs (Intel Xeon).", "Together these used 22 vCPU-minutes."]}}